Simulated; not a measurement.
{"formula": "Sc7Au3N2", "space_group": "Cmmm", "property": "orbital make-up of the electronic states", "method": {"name": "r²SCAN, with Löwdin's projections of the states", "program": "our DFT code", "known_error": "In our tests on 61 crystals, our DFT code and VASP agreed within 0.05 eV on a centre and 1 point on a share nine times in ten, but another choice of orbitals often changes a share by 10 to 60% of itself, and typically moves a centre by 0.1 eV, or by 0.3 for an early metal's d and 0.7 for a metal's p."}, "notes": ["Our DFT code projects the states on free atoms' orbitals, made orthogonal by Löwdin's method, and our own script averages over energy, so counts and shares are approximate.", "A shell's centre is the mean energy of the middle 80% of its filled states, over all its element's atoms, and its marks are the means around their 10% and 90% points. Its count includes its share of the bonds, so a formally empty shell has one too.", "What a shell has below the lowest energy that is counted, as in the 2s bands of N, O and F, is left out, so its count can be short.", "Energies are from the Fermi level, and states are counted down to −12 eV. A shell may have gaps between its marks, so its centre is a mean and needn't be a level. Weight in a distant band can pull a mark far out, and the centre too.", "Densities of states are of both spins, and are converged to about 5%, except beside narrow peaks and in dips. Those at the Fermi level are averaged over about 0.1 eV, so beside a steep edge they take in its tail.", "The rest of the states lies in shells that aren't named, such as most elements' outer s, or in no orbital, as between the atoms. Most metals' empty p shells aren't projected on, so their neighbours' counts and shares take in part of that weight.", "The d shell of Sc is wide enough to take in part of the neighbours' states, so its weight in the filled states and at the Fermi level can be too high.", "These states are calculated without spin–orbit coupling, which would split Au 5d."], "structure": {"cell": {"a": 4.425, "b": 21.498, "c": 4.309}, "sites": [["Sc", "2a", 0, 0, 0], ["Sc", "4i", 0, 0.2047, 0], ["Sc", "4i", 0, 0.3988, 0], ["Sc", "4j", 0, 0.1027, 0.5], ["Au", "2c", 0.5, 0, 0.5], ["Au", "4j", 0, 0.3005, 0.5], ["N", "4i", 0, 0.1027, 0]], "relaxed_in": "r²SCAN", "starting_structure": "a calculated one, made by putting other elements into a structure from the Materials Project or the Crystallography Open Database and relaxing it with the learned potential PET-OMat"}, "values": {"filled_shells": {"Sc 3d": {"electrons_per_atom": 1.8, "centre_eV": -2.06, "lower_mark_eV": -5.1, "upper_mark_eV": -0.1}, "Au 5d": {"electrons_per_atom": 9.5, "centre_eV": -4.64, "lower_mark_eV": -5.3, "upper_mark_eV": -3.9}, "N 2p": {"electrons_per_atom": 4.3, "centre_eV": -4.25, "lower_mark_eV": -5.5, "upper_mark_eV": -3.2}}, "states_at_the_fermi_level_per_eV_per_atom": 0.9, "mean_states_per_eV_per_atom_in_ranges_from_the_fermi_level": {"−1.5 to 0 eV": 0.62, "−0.3 to 0 eV": 1.17, "0 to 0.3 eV": 0.51, "0 to 1.5 eV": 0.65}, "shares_at_the_fermi_level_percent": {"Sc 3d": 77, "Au 5d": 3, "the rest": 20}, "states_at_the_fermi_level_per_eV_per_atom_of_its_element": {"Sc 3d": 1.18, "Au 5d": 0.095, "N 2p": 0.027}}, "ground_state": {"method": "r²SCAN", "program": "our DFT code", "energy_above_hull_meV_per_atom": 46, "magnetic_order": "none"}, "notes_on_the_results": {"notes": ["Within 1.5 eV of the Fermi level the density of states, per eV and atom and averaged over about 0.1 eV, is highest (1.39) at −0.10 eV. It stays above half of that from −0.28 to +0.08 eV. Within 1.5 eV of the Fermi level it is lowest (0.21) at the lower end of that range."]}, "run_times": {"this_property": ["Our DFT code, r²SCAN single point with density of states (12 atoms, 8×8×8 k-mesh, 15×15×15 k-mesh for the density of states, spin-polarised): 2.0 min on 16 vCPUs (AMD EPYC)."]}}